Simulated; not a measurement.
{"formula": "Y5NiAg4", "space_group": "P4/mmm", "property": "plasma frequency and Fermi velocity", "method": {"name": "r²SCAN", "program": "The DFT code and BoltzTraP2 26.3.1", "known_error": "In our tests on 28 metals, its plasma frequencies missed the measured ones by 13% in the median and were mostly too high, most of all in the magnets Fe and FeSn, at 1.7 and 2.6 times the measured."}, "notes": ["BoltzTraP2 interpolated the bands from 255 irreducible k-points. The sums over the Fermi surface are at 300 K, without spin–orbit coupling. The plasma frequency is Drude's, unscreened. All electrons are taken to have one mean free path λ, which isn't calculated. Correlations that make electrons heavier are left out."], "structure": {"cell": {"a": 3.543, "c": 18.217}, "sites": [["Y", "1a", 0, 0, 0], ["Y", "2g", 0, 0, 0.2048], ["Y", "2g", 0, 0, 0.4112], ["Ni", "1d", 0.5, 0.5, 0.5], ["Ag", "2h", 0.5, 0.5, 0.1021], ["Ag", "2h", 0.5, 0.5, 0.307]], "relaxed_in": "r²SCAN", "starting_structure": "a calculated one from the Alexandria database"}, "values": {"plasma_frequency_eV": 4.79, "rms_fermi_velocity_1e5_m_per_s": 5.62, "resistivity_times_mean_free_path_1e-16_ohm_m2": 12.5, "lowest_plasma_frequency_eV": 4.53, "highest_plasma_frequency_eV": 4.91, "resistivity_times_mean_free_path_along_best_axis_1e-16_ohm_m2": 11.5, "resistivity_times_mean_free_path_along_worst_axis_1e-16_ohm_m2": 14.8}, "ground_state": {"method": "r²SCAN", "program": "dft", "energy_above_hull_meV_per_atom": 21, "magnetic_order": "none"}, "notes_on_the_results": {"notes": ["The plasma frequency is 4.91 eV in the ab plane and 4.53 along c, with a root mean square of 4.79. On their own k-mesh, these sums have 0.64 states per eV and atom at the Fermi level.", "The resistivity times λ is 11.5 × 10⁻¹⁶ Ω m² in the ab plane and 14.8 along c, with a harmonic mean of 12.5."]}, "run_times": {"this_property": ["r²SCAN single point with band energies (10 atoms, 256 k-points, bands at 45 k-points): 20 s on 4 vCPUs (AMD EPYC).", "r²SCAN single point with band energies, 4 runs (10 atoms, 256 k-points): from 12 s (bands at 108 k-points) to 24 s (bands at 320 k-points) on 16 vCPUs (AMD EPYC), summing to 72 s.", "BoltzTraP2, band interpolation and Boltzmann transport, 3 runs (10 atoms, 9 bands): from 6 s (45 irreducible k-points) to 7 s (108 irreducible k-points) on 4 vCPUs (AMD EPYC), summing to 19 s.", "Together these used 22 vCPU-minutes."]}}